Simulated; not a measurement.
{"material": "amorphous Ge₂₀Se₇₁S₉", "family": "selector and phase-change alloys", "design": {"base": "Se", "second": "Ge", "second_percent": 20, "third": "S", "third_percent": 9, "fourth": null, "fourth_percent": 0}, "nominal_atomic_percent": {"Ge": 20.0, "S": 9.0, "Se": 71.0}, "method": "One cell of this glass, which learned potentials quenched from the melt and DFT then relaxed. One cell's values scatter about the glass's. The melts were cooled under a load, which was chosen to bring six trial glasses near their measured densities. So fast a quench leaves more disorder than a real glass has, and the composition may really crystallise or unmix. VASP then calculated the cells in r²SCAN+rVV10 at one k-point, without spin. A cell counts as relaxed if no force is over 0.15 eV/Å. A learned potential proposes how the ions follow a strain or a field, and directions in which it slides are pinned. That can leave one cell's modulus a fifth too high. The moduli are Voigt's averages, an upper bound. Neighbours are counted within 0.4 Å of the sum of their covalent radii but not across four-membered rings, and their means are over the atoms. The mean bond length averages each kind of bond's median. The formation energy is from the elements' crystals and molecules, whose runs had their own cutoff and k-meshes, with no correction. The electrons' responses are plain r²SCAN's. The spectrum is of independent electrons on a finer mesh, with the empty bands raised by HSE06's shift. Tauc's line is fitted where α is 100,000 to 400,000 per cm. The index is at 1550 nm, from that spectrum alone. The index leaves out the defects' absorption, below the Tauc gap or under 0.25 eV in r²SCAN. A nearly gapless cell's index can be a fifth from the others'.", "check_against_measurements": {"summary": "Against measurements on chalcogenide films and glasses, this method's mean error, and its root-mean-square error in a change, were: density 3% low and 4% (32 cases, and 1 with no value); Young's modulus 14% low and 20% (32 cases); index 7% high and 11% (18 cases); dielectric constant κ 4% high and 24% (8 cases, and 2 with no value); Tauc gap 22% low and 29% (27 cases). Over amorphous materials of all sorts, they were 1% high and 2% for 50 bond lengths, and 1% high and 13% for 53 coordination numbers. Between like materials the Tauc gap did no better than predicting no change. There were too few cases to judge dielectric constant κ. No formation energy or thermal conductivity was compared.", "properties": {"density": {"bar": "met", "least_change_taken_as_resolved": "10%"}, "Young's modulus": {"bar": "missed, with an error in a change of 20%, against a bar of 13% and 44% for predicting no change", "least_change_taken_as_resolved": "22%"}, "refractive index": {"bar": "missed, with an error in a change of 11%, against a bar of 3.5% and 22% for predicting no change", "least_change_taken_as_resolved": "13%"}, "mean bond length": {"bar": "missed, with an error in a change of 2.7% among films, against a bar of 2% and 22% for predicting no change", "least_change_taken_as_resolved": "4%"}, "mean coordination number": {"bar": "missed, with an error in a change of 13% (15% among films), against a bar of 10% and 69% for predicting no change", "least_change_taken_as_resolved": "17%"}}, "failed": {"Tauc gap, between like materials": "an error in a change of 29%, against a bar of 9% and 24% for predicting no change"}}, "atoms_in_the_cell": {"Ge": 20, "S": 9, "Se": 71}, "density_g_per_cm3": 4.062, "youngs_modulus_gpa": 12.775, "mean_coordination": 2.4, "mean_bond_length_angstrom": 2.352, "formation_energy_ev_per_atom": -0.1, "static_dielectric_constant": 7.405, "refractive_index": 2.448, "tauc_gap_ev": 1.728, "bulk_modulus_gpa": 10.984, "shear_modulus_gpa": 4.89, "electronic_dielectric_constant": 6.035, "hse06_gap_between_levels_at_gamma_ev": 1.824, "failures": [], "structure_from_the_learned_potential": {"cubic_cell_side_angstrom": 14.433, "positions_angstrom": {"Ge": [[4.386, 12.881, 12.019], [0.475, 4.513, 4.042], [7.882, 8.368, 1.54], [9.804, 10.268, 6.044], [0.489, 5.914, 12.548], [0.759, 3.289, 10.326], [0.892, 14.412, 9.534], [9.391, 13.755, 5.021], [8.486, 12.551, 8.281], [13.157, 9.359, 7.086], [9.481, 1.52, 7.89], [6.794, 5.538, 0.083], [8.809, 4.327, 7.15], [7.324, 0.056, 12.983], [0.933, 1.544, 4.087], [3.313, 13.2, 0.737], [6.025, 10.26, 7.285], [4.184, 7.73, 9.598], [0.113, 12.951, 2.222], [5.851, 5.806, 11.197]], "S": [[3.078, 11.801, 13.449], [0.65, 3.019, 2.402], [7.621, 7.506, 13.915], [5.781, 8.051, 11.119], [14.122, 0.13, 7.676], [4.619, 8.513, 7.549], [7.59, 6.749, 3.059], [3.843, 12.203, 9.935], [10.185, 11.127, 8.057]], "Se": [[9.652, 13.979, 13.031], [7.654, 6.291, 7.777], [13.689, 14.275, 3.996], [11.781, 4.726, 13.649], [11.734, 3.827, 4.941], [10.049, 1.855, 2.692], [6.297, 1.232, 11.164], [7.398, 2.416, 7.235], [13.027, 2.344, 10.628], [14.294, 9.985, 0.37], [1.945, 7.85, 12.485], [2.491, 11.431, 6.448], [6.399, 1.058, 0.563], [9.585, 4.68, 4.874], [3.045, 0.418, 4.312], [10.307, 5.054, 1.1], [5.004, 4.808, 13.183], [9.828, 10.334, 12.53], [4.346, 1.709, 5.719], [3.086, 5.7, 6.107], [11.332, 8.455, 5.791], [13.61, 6.025, 0.098], [2.282, 6.063, 3.942], [1.096, 8.347, 1.593], [10.461, 11.77, 4.336], [4.25, 5.344, 9.51], [13.87, 0.298, 11.379], [5.482, 13.648, 1.647], [0.465, 3.015, 5.883], [12.697, 12.931, 8.032], [13.274, 5.868, 10.834], [12.347, 8.723, 9.229], [2.051, 0.737, 0.237], [7.458, 13.371, 6.334], [12.931, 5.783, 4.188], [2.033, 8.562, 10.253], [1.637, 12.205, 10.091], [5.748, 5.908, 2.191], [5.222, 3.318, 4.194], [2.276, 1.885, 9.191], [4.208, 0.833, 12.187], [3.36, 8.336, 1.135], [10.548, 3.532, 8.583], [8.085, 4.924, 11.012], [10.843, 0.884, 6.061], [6.59, 12.264, 12.641], [1.622, 9.644, 5.119], [1.673, 3.854, 12.436], [9.336, 6.845, 10.978], [6.378, 10.241, 1.744], [13.729, 11.542, 6.4], [8.469, 3.856, 0.329], [7.627, 9.396, 5.7], [13.118, 11.072, 2.079], [2.298, 12.113, 2.586], [6.831, 11.208, 9.332], [5.321, 5.143, 5.619], [11.691, 11.467, 11.619], [9.369, 14.311, 9.61], [8.453, 0.181, 3.038], [9.563, 7.309, 8.592], [4.713, 11.686, 5.845], [13.276, 9.854, 11.073], [0.043, 13.98, 0.072], [11.692, 0.983, 1.298], [9.699, 10.975, 0.356], [4.608, 9.357, 2.956], [10.138, 9.063, 1.655], [0.338, 5.279, 9.116], [10.919, 1.47, 13.572], [0.761, 8.162, 6.707]]}}, "structure_relaxed_by_dft": {"cubic_cell_side_angstrom": 14.429, "positions_angstrom": {"Ge": [[4.397, 12.877, 11.987], [0.482, 4.503, 4.002], [7.929, 8.381, 1.537], [9.83, 10.269, 6.056], [0.435, 5.925, 12.538], [0.697, 3.315, 10.278], [0.879, 14.42, 9.545], [9.404, 13.776, 4.992], [8.476, 12.56, 8.274], [13.182, 9.372, 7.083], [9.482, 1.522, 7.85], [6.805, 5.539, 0.128], [8.775, 4.339, 7.111], [7.32, 0.084, 12.961], [0.909, 1.508, 4.014], [3.291, 13.177, 0.707], [6.058, 10.234, 7.295], [4.212, 7.699, 9.608], [0.09, 12.852, 2.231], [5.85, 5.772, 11.25]], "S": [[3.092, 11.76, 13.418], [0.652, 3.006, 2.342], [7.682, 7.479, 13.915], [5.793, 8.026, 11.142], [14.131, 0.129, 7.663], [4.624, 8.506, 7.55], [7.562, 6.804, 3.089], [3.832, 12.219, 9.891], [10.182, 11.126, 8.077]], "Se": [[9.66, 14.027, 13.009], [7.584, 6.271, 7.806], [13.622, 14.257, 3.927], [11.803, 4.699, 13.686], [11.773, 3.9, 5.015], [10.098, 1.895, 2.722], [6.256, 1.256, 11.142], [7.398, 2.379, 7.138], [12.972, 2.332, 10.587], [14.32, 9.913, 0.379], [1.875, 7.888, 12.502], [2.499, 11.38, 6.474], [6.345, 1.08, 0.52], [9.581, 4.696, 4.852], [3.013, 0.355, 4.313], [10.318, 5.207, 1.117], [4.977, 4.807, 13.246], [9.835, 10.407, 12.543], [4.197, 1.692, 5.765], [3.039, 5.691, 6.135], [11.351, 8.447, 5.795], [13.655, 5.927, 0.181], [2.288, 6.078, 3.964], [1.214, 8.259, 1.501], [10.458, 11.77, 4.324], [4.25, 5.314, 9.541], [13.839, 0.313, 11.379], [5.459, 13.673, 1.63], [0.492, 2.987, 5.83], [12.704, 12.922, 7.986], [13.186, 5.881, 10.849], [12.356, 8.769, 9.234], [1.94, 0.66, 0.252], [7.465, 13.374, 6.309], [12.963, 5.826, 4.17], [2.055, 8.544, 10.253], [1.629, 12.217, 10.104], [5.723, 5.948, 2.207], [5.123, 3.277, 4.226], [2.264, 1.902, 9.195], [4.175, 0.829, 12.179], [3.478, 8.39, 1.049], [10.511, 3.562, 8.554], [8.106, 4.92, 11.109], [10.872, 0.901, 6.028], [6.613, 12.273, 12.621], [1.67, 9.587, 5.157], [1.656, 3.888, 12.376], [9.292, 6.871, 10.998], [6.459, 10.293, 1.675], [13.757, 11.536, 6.351], [8.487, 3.9, 0.604], [7.655, 9.398, 5.686], [13.172, 10.891, 2.162], [2.305, 12.054, 2.565], [6.834, 11.2, 9.342], [5.291, 5.069, 5.659], [11.712, 11.51, 11.624], [9.367, 14.329, 9.605], [8.478, 0.217, 3.001], [9.52, 7.264, 8.583], [4.735, 11.662, 5.865], [13.304, 9.881, 11.073], [14.419, 13.811, 0.051], [11.693, 1.017, 1.277], [9.746, 11.008, 0.391], [4.679, 9.432, 2.893], [10.201, 9.063, 1.655], [0.215, 5.3, 9.069], [10.901, 1.542, 13.552], [0.774, 8.131, 6.764]]}}, "run_times": ["melt and quench on a learned NEP in LAMMPS, and an anneal on PET-MAD-S 1.6, 6 runs (100 atoms): 1,086 to 1,399 s each on 4 vCPUs (AMD EPYC).", "r²SCAN+rVV10 relaxation in VASP, 6 runs (100 atoms): 404 to 1,556 s each on 16 vCPUs (AMD EPYC).", "r²SCAN response to a field in VASP, 4 runs (100 atoms): 1,116 to 2,607 s each on 16 vCPUs (AMD EPYC, Intel Xeon).", "r²SCAN+rVV10 force constants in VASP, 4 runs (100 atoms): 572 to 783 s each on 16 vCPUs (AMD EPYC, Intel Xeon).", "r²SCAN+rVV10 elastic constants in VASP, 6 runs (100 atoms): 791 to 1,414 s each on 16 vCPUs (AMD EPYC, Intel Xeon).", "HSE06 levels in VASP, 4 runs (100 atoms): 159 to 232 s each on 16 vCPUs (AMD EPYC, Intel Xeon).", "r²SCAN optical spectrum in VASP, 4 runs (100 atoms): 421 to 996 s each on 16 vCPUs (AMD EPYC, Intel Xeon)."]}